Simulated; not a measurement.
{"material": "amorphous In₅₀Hf₂₄Zn₁₄Sn₁₂ oxide", "nominal_atomic_percent": {"Hf": 9.2, "In": 19.16, "O": 61.69, "Sn": 4.6, "Zn": 5.36}, "how_its_cells_were_made": "The learned potential PET-MAD-S 1.6 cooled 6 melts of about 100 atoms (starting temperature 3700 to 4500 K) at 82 to 290 K/ps, with its pressure corrected to DFT's, to 45% of their starting temperature, and then to 300 K in a few ps. VASP, in r²SCAN+rVV10 without spin, then relaxed each glass's atoms and volume at 0 K. Springs kept the hot anions from pairing. So fast a quench leaves more disorder than a real glass has, and the composition may really crystallise or unmix.", "cell": "Number 1 of 6. One cell's values scatter about the glass's.", "atoms_in_the_cell": {"Hf": 9, "In": 20, "O": 63, "Sn": 5, "Zn": 5}, "structure": {"method": "A learned potential's quench, last relaxed in r²SCAN+rVV10 by our DFT code.", "cubic_cell_side_angstrom": 11.025, "positions_angstrom": {"Hf": [[0.62, 3.62, 9.22], [5.76, 6.57, 1.55], [4.64, 4.7, 10.26], [9.12, 2.55, 10.44], [0.23, 8.93, 8.3], [9.71, 3.56, 5.16], [7.49, 0.56, 4.97], [3.45, 0.21, 4.89], [4.52, 9.42, 2.45]], "In": [[0.78, 1.14, 1.01], [10.61, 0.51, 4.01], [5.81, 6.3, 7.58], [5.85, 8.63, 5.0], [7.18, 0.14, 1.68], [2.77, 0.51, 8.93], [3.79, 6.34, 4.91], [8.49, 8.68, 6.76], [3.95, 1.54, 1.39], [2.33, 9.03, 11.0], [0.77, 6.3, 6.06], [8.64, 8.8, 2.93], [3.68, 3.34, 7.25], [5.67, 0.36, 7.39], [9.44, 6.09, 8.51], [5.58, 3.4, 4.35], [9.57, 9.73, 10.58], [7.21, 3.38, 7.35], [1.87, 3.54, 3.78], [10.42, 4.26, 2.0]], "O": [[8.17, 9.45, 0.98], [0.24, 3.05, 0.1], [5.46, 2.88, 6.31], [6.45, 5.16, 0.18], [10.06, 7.83, 9.57], [7.67, 7.09, 7.93], [8.61, 0.14, 3.28], [0.65, 9.76, 10.11], [5.2, 10.84, 0.97], [6.38, 4.77, 2.87], [4.4, 6.59, 9.23], [1.41, 10.54, 4.78], [2.53, 0.51, 11.02], [7.54, 2.73, 9.25], [0.66, 10.84, 7.59], [7.89, 2.56, 4.71], [9.89, 0.74, 0.09], [3.59, 10.73, 6.96], [6.45, 9.78, 3.27], [1.92, 7.33, 4.67], [7.86, 7.83, 4.86], [6.38, 10.75, 9.26], [8.71, 3.73, 1.12], [2.69, 2.09, 5.36], [5.54, 4.41, 8.41], [6.26, 5.44, 5.49], [7.65, 7.0, 2.32], [3.06, 5.38, 6.89], [4.69, 7.64, 6.45], [5.16, 8.28, 0.76], [9.8, 4.46, 9.7], [10.53, 1.77, 5.88], [9.29, 9.98, 8.39], [3.92, 9.29, 4.46], [9.28, 10.52, 5.67], [10.32, 7.59, 6.89], [5.01, 2.89, 0.12], [10.28, 2.11, 8.69], [5.04, 7.27, 3.37], [0.39, 10.54, 2.32], [7.76, 1.27, 6.98], [1.9, 2.38, 8.09], [2.59, 8.59, 2.01], [3.59, 9.55, 9.41], [5.79, 2.15, 2.64], [2.63, 4.39, 9.7], [10.47, 8.18, 3.55], [5.46, 0.65, 5.1], [4.5, 1.73, 8.59], [9.27, 5.01, 3.8], [8.92, 4.47, 6.78], [6.79, 9.88, 6.35], [10.75, 2.61, 3.39], [2.2, 2.39, 2.08], [3.73, 4.43, 4.15], [3.57, 0.14, 2.9], [0.56, 4.41, 5.31], [4.05, 5.59, 0.99], [1.87, 7.02, 10.56], [1.13, 5.17, 2.42], [0.63, 5.44, 8.14], [7.4, 1.73, 0.45], [1.9, 7.9, 7.7]], "Sn": [[6.72, 3.45, 1.34], [1.24, 8.94, 3.51], [2.46, 6.25, 8.76], [9.7, 0.66, 7.41], [7.58, 5.97, 4.07]], "Zn": [[5.39, 9.61, 10.36], [6.07, 1.57, 9.91], [1.31, 1.37, 6.5], [3.59, 8.87, 7.5], [2.17, 5.94, 1.1]]}}, "density": {"method": "The volume that VASP's r²SCAN+rVV10 gave after the learned potential's quench.", "known_error": "It was 4% from the measured density (root mean square) in 45 oxide glasses and dense films.", "g_per_cm3": 7.23}, "thermal_conductivity": {"method": "Calculated by the harmonic theory of Allen and Feldman, in r²SCAN+rVV10 without spin, by our plane-wave PAW DFT code. That relaxed the cell's atoms again at its volume, to 0.003 eV/Å, and found its force constants by perturbation theory, at 500 eV and Γ. They were interpolated to 4×4×4 wavevectors, with the long-ranged forces of the Born charges. A mode's diffusivity sums its couplings to the others by the heat flux, and we gave that sum's delta function a Gaussian's standard deviation of 1 meV, which is four spacings of the lower half of the modes. The modes have Bose–Einstein statistics, and the structure is frozen at every temperature. Anharmonicity, the long free paths of sound waves, any electrons' heat and a film's interfaces are left out.", "known_error": "It usually reads low, and it failed its check on films. For about 55 bulk oxide glasses at room temperature, it gave a median 0.8 of the measured value, and 0.65 to 1.1 for eight in ten. About a quarter of those were measured as diffusivities, which we multiplied by our own heat capacities. For 19 oxide and nitride films the median was 0.8 too, but that range was 0.5 to 1.6, and it predicted the changes between one laboratory's films no better than assuming none. In–Zn and In–Ga–Zn oxides read 0.45 to 0.75, and no oxide of Hf or Zr could be checked. Other temperatures are nearly unchecked, and the cold values can be much lower still, as Si₃N₄'s was at 100 K.", "cautions": ["Some of these results are doubtful; see the notes after them."], "at_300_k_w_per_m_k": 0.749, "along_x_y_and_z_at_300_k_w_per_m_k": [0.771, 0.746, 0.728], "by_temperature_w_per_m_k": {"100 K": 0.403, "150 K": 0.537, "200 K": 0.634, "250 K": 0.702, "300 K": 0.749, "400 K": 0.805, "500 K": 0.836, "600 K": 0.854}, "notes_on_the_results": {"cautions": ["In this cell, the Bragg reflections are near or over our limit for a glass, so there may be some crystalline order."]}}, "dielectric_response": {"method": "Perturbation theory in r²SCAN+rVV10 by our DFT code, on a shifted 2×2×2 mesh, with the ions' part from the harmonic modes at Γ. One soft mode can dominate that part in a cell.", "known_error": "These weren't themselves checked against measurements. In 356 oxide cells both constants were a median 2% above those of a method in VASP, whose static constant erred by about 25% against measured oxides. That one was 1.6 to 1.8 times too high for five of nine films with much La or Zr, and only 0.4 to 0.6 of the four highest measured constants, those of Nb₂O₅, SrTa₂O₆, LaLuO₃ and a bismuth borate.", "electronic_dielectric_constant": 4.29, "static_dielectric_constant": 18.1, "mean_born_charges_e": {"Hf": 4.83, "In": 3.33, "O": -2.23, "Sn": 3.99, "Zn": 2.14}}, "notes_on_the_results": {"remarks": ["2 of the 6 melts showed Bragg peaks at first, and ended amorphous only when cooled again, faster."]}, "run_times": ["r²SCAN+rVV10 relaxation, perturbation theory with a field and Allen–Feldman sums in our DFT code (102 atoms): 762 s on 16 vCPUs (AMD EPYC)."]}